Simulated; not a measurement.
{"formula": "TiPtCuZn", "space_group": "F-43m", "property": "relaxed structure and formation energy", "method": {"name": "r²SCAN", "program": "dft", "known_error": "On alloys and other crystals with few anions or none in our tests, it missed measured formation enthalpies by 0.05 eV per atom and volumes by 1.5% on average. Its competing phases and elements may have used any of our builds. Put on one zero, their energies agreed within 0.13 meV per atom in nine of ten, but about one magnetic run in fifty ended in another state."}, "notes": ["A learned potential took the relaxation's first steps, and DFT finished it. No distortion of lower symmetry was looked for, except any that an order of spins or orbitals brings, so the crystal may be unstable against one.", "The values with spin–orbit coupling rest on a further run, with no atom moved. All the others leave it out.", "The hull is built from a list of measured and predicted phases of these elements, in the same method. Most of those were relaxed by a learned potential and then loosely by DFT, which in a few left the potential's cell as it was.", "In our tests the cohesive energies of 22 transition metals missed by 0.4 eV per atom on average, and a compound carries its elements' errors in proportion.", "The states at the Fermi level are averaged over about 0.1 eV.", "The formation energy is relative to ω-Ti (lower in r²SCAN than its usual form), fcc Pt, fcc Cu and hcp Zn.", "Our list of phases has no other structure of this formula, so none was compared."], "values": {"formation_energy_eV_per_atom": -0.551, "energy_above_hull_meV_per_atom": 38, "cohesive_energy_eV_per_atom": 4.48, "band_gap_eV": 0.0, "states_at_fermi_level_per_eV_per_atom": 0.7, "unenhanced_sommerfeld_coefficient_mJ_per_K2_per_mol_of_atoms": 1.64, "density_g_per_cm3": 10.94, "volume_Å3_per_atom": 14.11, "magnetic_order": "none", "formation_energy_with_spin_orbit_eV_per_atom": -0.545, "band_gap_with_spin_orbit_eV": 0.0, "states_at_fermi_level_with_spin_orbit_per_eV_per_atom": 0.69, "dimensions_of_bonding": 3, "is_polar": false, "nearest_neighbours_Å": {"Pt–Zn": 2.64, "Ti–Cu": 2.64, "Ti–Pt": 2.64}, "neighbours": {"Ti": "4 Pt at 2.64 Å, 4 Cu at 2.64 Å and 6 Zn at 3.04 Å", "Pt": "4 Zn at 2.64 Å, 4 Ti at 2.64 Å and 6 Cu at 3.04 Å", "Cu": "4 Ti at 2.64 Å, 4 Zn at 2.64 Å and 6 Pt at 3.04 Å", "Zn": "4 Pt at 2.64 Å, 4 Cu at 2.64 Å and 6 Ti at 3.04 Å"}, "lowest_mixture_of_other_formulas": [{"formula": "TiPtZn", "space_group": "Cmcm", "share_of_atoms": 0.75, "formation_energy_eV_per_atom": -0.786, "structure_is_by_analogy": true}, {"formula": "Cu", "share_of_atoms": 0.25}], "energy_above_that_mixture_meV_per_atom": 38}, "structure": {"cell": {"a": 6.09}, "sites": [["Ti", "4a", 0, 0, 0], ["Pt", "4c", 0.25, 0.25, 0.25], ["Cu", "4d", 0.75, 0.75, 0.75], ["Zn", "4b", 0.5, 0.5, 0.5]], "relaxed_in": "r²SCAN", "before_relaxation": {"source": "a calculated one from the Open Quantum Materials Database", "space_group": "F-43m", "cell": {"a": 6.131}, "sites": [["Ti", "4a", 0, 0, 0], ["Pt", "4c", 0.25, 0.25, 0.25], ["Cu", "4d", 0.75, 0.75, 0.75], ["Zn", "4b", 0.5, 0.5, 0.5]]}}, "notes_on_the_results": {"notes": ["No lower state came from starting with parallel or opposed spins."]}, "run_times": {"relaxation_and_ground_state": ["The learned potential PET-MAD, first guess at the structure, which DFT may not use (4 atoms): 9 s on 4 vCPUs (AMD EPYC).", "r²SCAN single point, 7 runs: from 5 s (4 atoms, 8×8×8 k-mesh, light settings) to 18 s (8 atoms, 256 k-points, spin-polarised, light settings) on 4 vCPUs (AMD EPYC), summing to 68 s.", "r²SCAN relaxation, 2 runs (4 atoms): 9 s (9×9×9 k-mesh, 4 steps) and 17 s (16×16×16 k-mesh, 3 steps) on 4 vCPUs (AMD EPYC).", "r²SCAN single point with band energies (4 atoms, 9×9×9 k-mesh, bands at 132 k-points): 7 s on 4 vCPUs (AMD EPYC).", "r²SCAN single point with density of states (4 atoms, 14×14×14 k-mesh): 13 s on 4 vCPUs (AMD EPYC).", "r²SCAN+SOC single point with density of states (4 atoms, 14×14×14 k-mesh): 10 s on 16 vCPUs (AMD EPYC).", "Together these used 11 vCPU-minutes."]}}